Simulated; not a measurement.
{"step": "Mo(CH2CHCH2)Cp(CO)2* → Mo(CH2CHCH2)(CO)2* + (Cp)*", "covered_by": "CH2CHCH2*, 3 in the cell, or 1.7 a nm²", "abbreviations": {"Cp": "cyclopentadienyl, C5H5"}, "face": "Mo(110)", "about": "Part of a network of reactions for the thermal atomic layer deposition of Mo on itself. The slab was cut from the crystal at rev-vdW-DF2's lattice (a = 3.149 Å), and is 6.7 Å thick, with its lowest 50% of atoms held. In rev-vdW-DF2's tests of this slab with Cl, CO and an adatom, a finer k-mesh than the energies' moved an energy of adsorption by up to 0.03 eV (1.5%), a wider cell (where the site was the same) by 0.02 eV (0.8%), and more held layers by 0.02 eV (0.9%), where the percentages are of those energies' mean size. ", "method": "Plane-wave PAW DFT in our DFT code. rev-vdW-DF2 made the structures and vibrations, from starts that learned potentials proposed, and r²SCAN+rVV10, optB88-vdW and RPBE are single points on those structures. optB88-vdW is close kin to rev-vdW-DF2, so their agreement shows little. RPBE has no dispersion, so it binds large fragments too weakly, to the slab and to each other. A star marks what is adsorbed. Energies are electronic, with no zero-point energy unless they say so. PET-MAD ran with D3 dispersion. The slab is Mo100, with its lowest 50 atoms held, in a cell of 1.75 nm² by 25 Å, with a dipole correction. Its k-mesh is 2×2 shifted for structures and 3×3 for energies, which are extrapolated from a Gaussian smearing of 0.2 eV. Each energy had a search for lower electronic states. rev-vdW-DF2's also tested for a magnet, and the other methods have spin only where it found one. In a bond or a structure the slab's atoms are marked (s) and the layer's (l), and z is from the slab's highest atom under the layer alone. Atoms count as bonded within 1.22 times the sum of their covalent radii plus 0.1 Å, and hollows of different stacking aren't told apart. Wavenumbers are with the slab held still, so by the reduced mass the stretch of a bond to one of its atoms is too low, by up to about half where that atom is much the lighter. The layer is held still too, so the stretch of a heavy atom's bond to one of its light atoms can be several times too low. The layer's copies are spectators, and whatever the equation names is added to them. Every structure has that same count, which stay whole on the slab but are arranged anew, and its energy is taken against the layer alone, as its own search arranged it, which needn't be the lowest way. What is added can squeeze the spectators into the rest of a small cell, which can cost more than on a wide face at this coverage. Only a metal atom that is added, bare or in a complex, may bond to spectators, and not if one of its ligands is their like. Any other bond to one counts as another species, and so as another step. Whether such a layer would form, or last at a process's temperature, isn't tested here. Each reactant and product is at its lowest found, in a cell of its own with the whole layer. But Mo(CH2CHCH2)Cp(CO)2* was sought by landing the free molecule, so a lower form may lie behind a barrier. A path may pass through such a form, and the values still count from the given one.", "the_layer_alone_in_rev-vdW-DF2": {"copies_by_their_bonds": {"C to 1 Mo; C to 3 Mo (×2); H to 1 Mo (×2)": 2, "C to 1 Mo; C to 2 Mo; C to 3 Mo; H to 1 Mo (×2)": 1}}, "search": "The learned potential PET-MAD began 64 scans, tried tops in 144 further arrangements of the spectators, and refined the lowest. DFT tried 2 of its lowest paths, and a lower one may exist. Moves between sites, of the spectators too, are taken to be faster than the step.", "known_errors": ["Against 15 barriers of small molecules on Ru, Rh, Ir and NiAl, derived from measurements (three are those of functionals that match molecular beams, one of them RPBE), the mean absolute error was 0.41 eV (46% of the mean size) in rev-vdW-DF2, 0.50 (55%) in r²SCAN+rVV10, 0.35 (39%) in optB88-vdW and 0.16 (18%) in RPBE. On average rev-vdW-DF2 put the 7 from the gas 0.56 eV (77%) too low, the 5 splittings on the surface 0.29 eV (31%) too low and the 3 recombinations 0.28 eV (22%) too high. In rev-vdW-DF2, 29 differences between them of over 0.2 eV (0.87 on average) were 58% off, and 86% had the right sign. So rev-vdW-DF2 missed our pass mark (0.2 eV and 25%, with differences under 50% off and 85% right in sign). RPBE met it. Trends between faces are barely tested. No measured case had a halogen, a precursor or a large ligand, or was on Mo or a silicide.", "In all 26 whole reactions that were checked against tabulated enthalpies (of metal halides, carbonyls and RuO₄), all four methods put the way from the gaseous precursor to the film too far uphill, by a mean 1.6 to 1.9 eV a molecule (47% to 57% of the mean size). Their spread doesn't show this error, and how it's shared among the steps is unknown.", "That check is of clean faces. Among spectators only two values were checked, water's binding among O on Ru and CO's barrier to burning among O on Rh (with 0.44 of a layer, against the measured 0.5), and the mean absolute error was 0.18 eV (20% of the mean size) in rev-vdW-DF2, 0.33 (37%) in r²SCAN+rVV10, 0.18 (21%) in optB88-vdW and 0.27 (30%) in RPBE. These are too few for a pass.", "A lower arrangement may exist. A fragment that is no step's reactant has seldom had such a start.", "Of 161 random states and tops on covered faces, a search twice as long from another seed found one lower by over 0.1 eV for 29 (18%), by 1.12 eV at most, and only a higher one for 25. It found one for 1 of the 2 that had none.", "In 14 random cases with no spin in the narrower cells, VASP's r²SCAN+rVV10 gave the saddles' heights over their two ends within 0.008 eV of this program's on average (1.0% of their mean size), and 0.04 eV at worst."], "outcome": "On the lowest proposed path DFT couldn't converge this step's saddle, so the barrier is only an estimate, which may be too high or too low. The top is no stationary point: DFT relaxed it with its reacting coordinates held where PET-MAD's path was highest, and with springs on any other bond within the adsorbate that was about to part. ", "top_above_the_reactants_eV": {"clean": {"rev-vdW-DF2": 1.44, "r²SCAN+rVV10": 1.61, "optB88-vdW": 1.37, "RPBE": 1.63}}, "top_above_the_free_molecule_eV": {"clean": {"rev-vdW-DF2": -3.73, "r²SCAN+rVV10": -4.14, "optB88-vdW": -3.48, "RPBE": -0.7}}, "entrance": "PET-MAD pressed the molecule through the layer onto the slab and lifted it off in several ways, and DFT relaxed only the highest point of the lowest one or two, with the height of its centre held and springs that keep its bonds from stretching far, which can raise it. A point whose layer then moved by over 0.8 Å is passed over, so the easiest way in may be lower. It lay 4.4 Å from the slab, and at -0.34 eV against the free molecule in rev-vdW-DF2. So no clear barrier over the gas was seen, but the potential may hide one further in.", "in_rev-vdW-DF2": {"apart": {"Mo(CH2CHCH2)Cp(CO)2*": "Mo to 4 Mo; C to 2 Mo (×3); H to 1 Mo; C to 3 Mo (×2); O to 1 Mo (×2)"}, "at_the_top": {"bonds_to_the_slab_Å": {"Mo1–Mo(s)": [2.44, 2.67, 2.91, 2.98], "C2–Mo(s)": [2.34, 2.39, 2.42], "H3–Mo(s)": [2.1], "C5–Mo(s)": [2.2], "C7–Mo(s)": [2.34, 2.42], "H8–Mo(s)": [2.17], "C20–Mo(s)": [2.16, 2.33, 2.33], "O21–Mo(s)": [2.13], "C22–Mo(s)": [2.08, 2.38, 2.39], "O23–Mo(s)": [2.15, 2.33]}, "own_bonds_Å": {"C2–H3": 1.15, "Mo1–C5": 2.56, "C2–C5": 1.48, "C5–C7": 1.46, "C10–C12": 1.4, "C12–C14": 1.43, "C14–C16": 1.43, "C10–C18": 1.43, "C16–C18": 1.4, "Mo1–C20": 2.09, "C20–O21": 1.31, "Mo1–C22": 2.07, "C22–O23": 1.36}, "bader_charge_e": -3.19, "bader_charges_e": {"Mo1": 0.74, "C2": -0.41, "C5": -0.26, "C7": -0.34, "C10": -0.06, "C12": -0.07, "C14": -0.1, "C16": -0.09, "C18": -0.06, "C20": -0.14, "O21": -1.08, "C22": -0.25, "O23": -1.08}, "work_function_eV": {"the_layer_alone": 4.0, "with_it": 4.33}, "wavenumbers_cm-1": "24 61 79 92 105 115 124 135 172 180 191 204 233 249 294 307 328 335 353 358 387 411 442 452 500 509 557 566 632 651 659 663 710 723 750 755 793 827 922 948 967 974 975 984 1021 1051 1054 1086 1120 1121 1172 1221 1243 1246 1249 1301 1342 1393 1440 2390 2519 2802 2831 3014 3024 3095 3110 3125 3147", "to_the_nearest_spectators_Å": ["O21–H(l) 2.18", "C16–H(l) 2.56", "O23–H(l) 2.67"], "structure_Å": "Mo1 0.00 0.00 1.88; C2 -1.56 -3.32 1.70; H3 -2.53 -3.90 1.93; H4 -0.73 -3.94 2.13; C5 -1.60 -1.96 2.27; H6 -1.02 -1.75 3.19; C7 -2.83 -1.23 1.98; H8 -3.77 -1.86 2.06; H9 -2.96 -0.28 2.51; C10 1.80 3.24 4.66; H11 0.81 3.35 5.10; C12 2.26 2.14 3.93; H13 1.72 1.21 3.74; C14 3.60 2.40 3.53; H15 4.26 1.67 3.05; C16 3.97 3.67 4.06; H17 4.96 4.13 4.01; C18 2.87 4.19 4.75; H19 2.83 5.14 5.27; C20 -0.75 1.92 1.52; O21 -0.73 3.11 2.05; C22 2.00 -0.20 1.38; O23 3.32 -0.10 1.71; Mo(s) -1.30 -1.54 0.13; Mo(s) -2.01 1.10 -0.03; Mo(s) 1.45 -1.50 -0.14; Mo(s) 0.76 1.20 -0.10; Mo(s) -3.01 -4.02 -0.10; Mo(s) -0.30 -4.05 -0.14; Mo(s) -4.01 -1.39 -0.04; Mo(s) -0.35 3.66 0.03; Mo(s) 3.36 1.15 -0.04; Mo(s) 4.26 -1.39 0.02; H(l) 0.98 4.40 2.42; H(l) 5.57 3.31 2.09; H(l) 3.94 -2.62 2.38"}}, "notes": ["On the clean face, the reactants are still whole on both sides of the saddle, so it only changes how they're bound. "], "doubts": ["Some of these results are doubtful; see the notes after them."], "notes_on_the_results": {"doubts": ["In rev-vdW-DF2 2 of 4 starts of Mo(CH2CHCH2)Cp(CO)2* didn't stay as they were. The lowest of those became MoCp(CO)2* + CH2CHCH2*, 0.06 eV above the given state, which may be short-lived.", "On PET-MAD 19 of 112 starts of Mo(CH2CHCH2)Cp(CO)2* on the clean face broke up, so it may split as it lands. Its state is only the lowest that stayed whole."]}, "run_times": ["a search for a fragment's layers with the learned potential PET-MAD (188 atoms): 5,809 s on 16 vCPUs (Intel Xeon).", "anneals by molecular dynamics, and relaxations with a learned potential, and not DFT (124 atoms): 126 s on one shared H100.", "relaxations with a learned potential, and not DFT (124 atoms): 2 s on one shared H100.", "rev-vdW-DF2 relaxation of a slab in our DFT code, 4 runs (124 atoms): 165 to 230 s each on 16 vCPUs (AMD EPYC, Intel Xeon).", "rev-vdW-DF2 single point on a slab in our DFT code, with a search for lower electronic states, 3 runs (124 to 147 atoms): 81 to 683 s each on 16 vCPUs (AMD EPYC).", "a search for a fragment's poses with the learned potential PET-MAD (123 atoms): 1,533 s on 16 vCPUs (AMD EPYC).", "a search for a step's saddles with the learned potential PET-MAD, 2 runs (123 to 147 atoms): 3,701 to 8,365 s each on 16 vCPUs (AMD EPYC).", "a search for a fragment's poses among spectators with the learned potential PET-MAD (147 atoms): 2,210 s on 16 vCPUs (Intel Xeon).", "rev-vdW-DF2 search for a saddle and its ends in our DFT code, with the learned potential PET-MAD choosing the steps (147 atoms): 4,249 s on 16 vCPUs (AMD EPYC).", "r²SCAN+rVV10 single point on a slab in our DFT code, with a search for lower electronic states, 2 runs (124 to 147 atoms): 313 to 357 s each on 16 vCPUs (AMD EPYC).", "optB88-vdW single point on a slab in our DFT code, with a search for lower electronic states, 2 runs (124 to 147 atoms): 118 to 172 s each on 16 vCPUs (AMD EPYC, Intel Xeon).", "RPBE single point on a slab in our DFT code, with a search for lower electronic states, 2 runs (124 to 147 atoms): 188 to 219 s each on 16 vCPUs (Intel Xeon).", "rev-vdW-DF2 force constants of an adsorbate by finite differences in our DFT code, 4 runs (147 atoms): 1,494 to 5,331 s each on 16 vCPUs (AMD EPYC, Intel Xeon)."]}